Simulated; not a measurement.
{"formula": "CsGdHgTe3", "space_group": "Cmcm", "property": "electric field gradients and quadrupole couplings", "method": {"name": "r²SCAN+rVV10", "program": "dft", "known_error": "These runs use the DFT code's usual PAW data, as the ground state did."}, "notes": ["The gradients are for atoms at rest. Vzz is the tensor's principal value of largest size. A coupling is the size of eQVzz/h, for the isotope's tabulated quadrupole moment Q (Stone, IAEA, INDC(NDS)-0833, 2021). A site's number counts its element's sites in the structure's order.", "Spin–orbit coupling is left out, which can move the gradients at and beside Gd, Hg and Te. In our tests it moved some heavy elements' by next to nothing, and Bi's in Bi₂Se₃ by over half.", "The gradient at Gd is less sure than the known error says: in our tests on three metals, Gd's was 0.4 to 1.6 times the measured one.", "We haven't compared a gradient at Hg with measurement, so the known error doesn't cover it.", "The gradients are those of the magnetic state, whose order, uneven filling of the orbitals or slight distortion can give a site a gradient or an asymmetry that the structure's symmetry forbids. Where it makes a site's atoms differ, the largest is given. An NQR line leaves out the hyperfine field of that order, which would split it.", "The remaining notes are on the crystal's structure and ground state.", "The gap in r²SCAN+rVV10 is typically 20 to 30% too narrow, by our tests.", "With spin–orbit coupling a gap in r²SCAN+rVV10 is usually too narrow, so it needn't be nearer the real one than the gap without.", "r²SCAN+rVV10 can choose the wrong magnetic order, or give one to a crystal that really has none."], "caution": "The crystal's structure or ground state is in some doubt; see the notes after the results.", "values": {"sites": {"Cs": {"Vzz_1e21_V_per_m2": 2.98, "asymmetry": 0.16, "isotope": "133Cs", "quadrupole_coupling_size_MHz": 0.247, "highest_NQR_line_MHz": 0.053}, "Gd": {"Vzz_1e21_V_per_m2": 7.11, "asymmetry": 0.26, "isotope": "155Gd", "quadrupole_coupling_size_MHz": 218, "highest_NQR_line_MHz": 110}, "Hg": {"Vzz_1e21_V_per_m2": -13.2, "asymmetry": 0.51, "Vzz_axis": "along c", "isotope": "201Hg", "quadrupole_coupling_size_MHz": 123, "highest_NQR_line_MHz": 64.3}, "Te1": {"Vzz_1e21_V_per_m2": -20.2, "asymmetry": 0.76}, "Te2": {"Vzz_1e21_V_per_m2": 37.1, "asymmetry": 0.06}}}, "structure": {"cell": {"a": 4.509, "b": 16.68, "c": 11.799}, "sites": [["Cs", "4c", 0, 0.25, 0.25], ["Gd", "4a", 0, 0, 0], ["Hg", "4c", 0, 0.5445, 0.25], ["Te", "4c", 0, 0.9351, 0.25], ["Te", "8f", 0, 0.3731, 0.5444]], "relaxed_in": "r²SCAN+rVV10", "starting_structure": "a calculated one, made by putting other elements into a structure from the Materials Project or the Crystallography Open Database and relaxing it with the learned potential PET-OMat"}, "ground_state": {"method": "r²SCAN+rVV10", "program": "dft", "energy_above_hull_meV_per_atom": 0, "magnetic_order": "antiferromagnetic"}, "notes_on_the_results": {"notes": ["The remaining notes are on the crystal's structure and ground state.", "The ground state's band edges weren't searched for again with spin–orbit coupling, so its gap with that may be too wide."]}, "run_times": {"this_property": ["r²SCAN+rVV10 single point with electric field gradients (24 atoms, 72 k-points, spin-polarised): 2.5 min on 16 vCPUs (Intel Xeon)."]}}